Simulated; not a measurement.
{"formula": "LiVO2", "space_group": "C2/m", "property": "refractive index and optical absorption", "method": {"name": "r²SCAN+U by independent particles, moved to HSE06's gap, without excitons, local fields, phonons or spin–orbit coupling", "program": "dft", "known_error": "We have no test on magnets, and in our tests on 54 other crystals with direct gaps over 1.2 eV, it missed the refractive index measured below the gap by 3% on average."}, "notes": ["HSE06 can hold up moments and open a false gap in a compound that is really a metal, as many with one d electron or a mixed valence are.", "The onsets share the error of HSE06's gap. In our tests on seven magnetic oxides of Ti or V, HSE06's gap was 0.9 to 2.2 eV wider than the measured one.", "The remaining notes are on the crystal's structure and ground state.", "In our tests on oxides, the gap in r²SCAN with a U missed measured ones by 0.5 eV on average, and was about as often too wide as too narrow.", "r²SCAN+U can choose the wrong magnetic order, or give one to a crystal that really has none.", "With a U, an order of the d orbitals can distort a crystal far more than it really does."], "caution": "Some of these results are doubtful; see the notes after them.", "values": {"refractive_index_at_long_wavelengths": 2.14, "electronic_permittivity": 4.57, "refractive_index_at_589_nm": 2.27, "refractive_index_at_589_nm_by_polarisation": {"at 9° from c": 1.96, "nearly perpendicular to the bc plane": 2.17, "along b": 2.61}, "birefringence_at_long_wavelengths": 0.433, "birefringence_at_589_nm": 0.65, "abbe_number": null, "onset_of_direct_absorption_at_1_per_μm_eV": 3.01, "onset_above_band_gap_eV": 0.63, "onset_of_direct_absorption_at_10_per_μm_eV": 3.01, "direct_absorption_at_589_nm_per_μm": 0, "efficiency_of_an_ideal_solar_cell_0.5_μm_thick_by_direct_absorption_percent": 3.3}, "structure": {"cell": {"a": 5.087, "b": 2.905, "c": 5.153, "beta": 110.09}, "sites": [["Li", "2a", 0, 0, 0], ["V", "2d", 0, 0.5, 0.5], ["O", "4i", 0.2402, 0, 0.7315]], "relaxed_in": "r²SCAN+U (U = 1 eV on V)", "starting_structure": "a calculated one from the Materials Project"}, "ground_state": {"method": "r²SCAN+U", "program": "dft", "energy_above_hull_meV_per_atom": 0, "magnetic_order": "antiferromagnetic", "kind_of_order_is_decided_in_this_method": false}, "notes_on_the_results": {"notes": ["Every transition is moved up by 1.55 eV, which makes the least direct gap 3.01 eV, as in HSE06. The band gap in HSE06 is 2.39 eV, and without phonons nothing is absorbed between the two.", "The transition across r²SCAN+U's least direct gap is weak: its Kane energy 2|p|²/m is 0.18 eV, as a mean over polarisations. No transition at that point up to 3.0 eV higher has a mean Kane energy of 1 eV. But absorption is strong just above that gap, so the transition across the least direct gap doesn't describe the edge.", "Some polarisation reaches 1 per μm at 3.01 eV, and at 3.12 eV all of them do, a spread of 0.10 eV. The first polarisation lies along b and the last at 18° from c, 90° apart.", "Up to 10 eV, the mean ε₂, smoothed, has 5 peaks, of which the lowest in energy and the most prominent are 6.0 at 3.1 eV, 1.4 at 4.5 eV, 2.5 at 5.6 eV and 7.8 at 9.1 eV.", "The mean index rises by 0.1674 from 656 to 486 nm, for an Abbe number of 7.6, which doesn't count, since with phonons the crystal would absorb some of that light across its indirect gap.", "Sunlight (AM1.5G) offers 7.7 mA/cm² above the band gap of 2.39 eV, of which a film 500 nm thick on a mirror, with no reflection at its front, absorbs 1.7 by direct transitions. With only the radiative loss of a perfect absorber with that gap, a film's efficiency would be 3.3%. With so indirect a gap a real film also absorbs with a phonon's help, as silicon does, and could be far more efficient. That is as uncertain as the absorption near the edge.", "The shift exceeds the gap that it corrects, so the strength of the absorption near the edge is uncertain. Where that absorption is strong, the index is uncertain too, even at long wavelengths. In a magnet one shift for all transitions is crude, and those within an ion's own shell, which colour many such crystals, are missing.", "The remaining notes are on the crystal's structure and ground state.", "The crystal's relaxation began in space group R-3m with 4 atoms in the primitive cell, and didn't keep that symmetry.", "The magnetic order is undecided, since the states that were compared may fill their orbitals differently."]}, "run_times": {"this_property": ["HSE06 single point with band energies (8 atoms, 96 k-points, bands at 3 k-points, spin-polarised): 14 s on 16 vCPUs (AMD EPYC).", "r²SCAN+U single point with independent-particle optics, 2 runs (8 atoms, 560 k-points, spin-polarised): 11 s (1 k-point for the optics, 21 empty bands) and 91 s (29 empty bands) on 16 vCPUs (AMD EPYC).", "Together these used 31 vCPU-minutes."]}}